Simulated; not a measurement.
{"formula": "PdPaBr6", "space_group": "C2/m", "property": "relaxed structure and formation energy", "method": {"name": "r²SCAN+rVV10", "program": "dft", "known_error": "On compounds of Pa to Cm in our tests, with or without rVV10, it missed over 50 measured formation enthalpies by 0.07 to 0.08 eV per atom and 147 volumes by 2.2% on average. Its competing phases and elements may have used any of our builds. Put on one zero, their energies agreed within 0.13 meV per atom in nine of ten, but about one magnetic run in fifty ended in another state."}, "notes": ["The values with spin–orbit coupling rest on a further run, with no atom moved and the spins started along c. All the others leave it out. With Pa to Cm we haven't tested the coupling's effect on the formation energy against measurement, and it can differ much between functionals and between programs.", "The hull is built from a list of measured and predicted phases of these elements, in the same method. Most of those were relaxed by a learned potential and then loosely by DFT, which in a few left the potential's cell as it was.", "In our tests the cohesive energies of 22 transition metals missed by 0.4 eV per atom on average, and a compound carries its elements' errors in proportion.", "In our tests the cohesive energies of Th to Cm missed by up to 1 eV per atom.", "A label such as Br1 counts that element's sites, in the structure's order.", "Our list of phases has no other structure of this formula, so none was compared.", "Few compounds of Pa have been made, so a missing competing phase is likelier than usual.", "Protactinium has no stable isotope, so this crystal is radioactive.", "Its gap is called direct or indirect in the zone of the magnetic cell, which is twice as large as the crystal's primitive cell and folds its bands.", "Without a U, the gap in r²SCAN+rVV10 of a compound with moments on an open d shell can be several times too narrow.", "r²SCAN+rVV10 can choose the wrong magnetic order, or give one to a crystal that really has none."], "caution": "Some of these results are doubtful; see the notes after them.", "structure": {"cell": {"a": 6.894, "b": 11.561, "c": 7.329, "beta": 121.89}, "sites": [["Pd", "2a", 0, 0, 0], ["Pa", "2c", 0, 0, 0.5], ["Br", "4i", 0.4566, 0, 0.7287], ["Br", "8j", -0.0019, 0.1684, 0.7621]], "relaxed_in": "r²SCAN+rVV10", "before_relaxation": {"source": "a calculated one from the Alexandria database", "space_group": "C2/m", "cell": {"a": 8.014, "b": 12.272, "c": 7.28, "beta": 117.05}, "sites": [["Pd", "2a", 0, 0, 0], ["Pa", "2c", 0, 0, 0.5], ["Br", "4i", 0.376, 0, 0.6872], ["Br", "8j", 0.0004, 0.1594, 0.7665]]}}, "values": {"formation_energy_eV_per_atom": -1.219, "energy_above_hull_meV_per_atom": 27, "cohesive_energy_eV_per_atom": 3.74, "band_gap_eV": 0.84, "gap_is_direct": false, "least_direct_gap_eV": 0.86, "density_g_per_cm3": 5.47, "volume_Å3_per_atom": 31.0, "magnetic_order": "antiferromagnetic", "kind_of_order_is_decided_in_this_method": true, "net_moment_μB_per_formula_unit": 0.0, "formation_energy_with_spin_orbit_eV_per_atom": -1.226, "band_gap_with_spin_orbit_eV": 0.8, "dimensions_of_bonding": 1, "is_polar": false, "nearest_neighbours_Å": {"Pd–Br": 2.61, "Pa–Br": 2.67}, "neighbours": {"Pd": "6 Br (4 at 2.61 and 2 at 3.18 Å) [PdBr₄ square, angles 83 to 97°]", "Pa": "6 Br (2 at 2.67 and 4 at 2.74 Å) [PaBr₆ octahedron]", "Br1": "1 Pa at 2.67 Å and 1 Pd at 3.18 Å", "Br2": "1 Pd at 2.61 Å and 1 Pa at 2.74 Å"}, "shortest_distances_of_other_pairs_Å": {"Pd–Pa": 3.66}, "lowest_mixture_of_other_formulas": [{"formula": "PaBr5", "space_group": "P2_1/c", "share_of_atoms": 0.75, "formation_energy_eV_per_atom": -1.562, "structure_is_from": "the Materials Project"}, {"formula": "PdBr2", "space_group": "P2_1/c", "share_of_atoms": 0.188, "formation_energy_eV_per_atom": -0.4, "structure_is_by_analogy": true}, {"formula": "Pd", "share_of_atoms": 0.062}], "energy_above_that_mixture_meV_per_atom": 27}, "notes_on_the_results": {"notes": ["DFT reaches this structure both by itself and after a learned potential has taken the relaxation's first steps. No distortion of lower symmetry was looked for, except any that an order of spins or orbitals brings, so the crystal may be unstable against one.", "The crystal's relaxation moved far from the starting structure.", "Through its 6 Br, Pd shares edges with 2 Pa, and corners with 2 Pa. Through its 6 Br, Pa shares edges with 2 Pd, and corners with 2 Pd.", "The strongest bonds, judged by their lengths, form chains, and the shortest contact between those is Pd–Br at 3.18 Å.", "The formation energy is relative to fcc Pd (ferromagnetic in r²SCAN+rVV10, unlike the real metal; the moments lower that metal by about 10 meV per Pd atom), tetragonal Pa and solid Br₂."]}, "run_times": {"relaxation_and_ground_state": ["The learned potential PET-MAD, first guess at the structure, which DFT may not use (8 atoms): 16 s on 4 vCPUs (AMD EPYC).", "r²SCAN+rVV10 single point, 7 runs (8 atoms): from 15 s (60 k-points, light settings) to 30 s (36 k-points, spin-polarised) on 4 vCPUs (Intel Xeon), summing to 2.6 min.", "r²SCAN+rVV10 single point, 10 runs (spin-polarised): from 7 s (8 atoms, 192 k-points) to 24 s (16 atoms, 32 k-points, light settings) on 16 vCPUs, summing to 2.1 min.", "r²SCAN+rVV10 relaxation, 7 runs (spin-polarised): from 6 s (8 atoms, 32 k-points, 2 steps) to 23 s (16 atoms, 108 k-points, 2 steps) on 16 vCPUs, summing to 1.9 min.", "r²SCAN+rVV10 single point with band energies, 3 runs (16 atoms, spin-polarised): from 16 s (32 k-points, bands at 11 k-points) to 28 s (108 k-points, bands at 30 k-points) on 16 vCPUs, summing to 67 s.", "r²SCAN+rVV10+SOC single point with band energies (16 atoms, 32 k-points, bands at 11 k-points): 29 s on 16 vCPUs (Intel Xeon).", "Together these used 1.7 vCPU-hours."]}}